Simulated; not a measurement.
{"formula": "TlS2AtO8", "space_group": "C2/m", "property": "electric field gradients and quadrupole couplings", "method": {"name": "r²SCAN", "program": "dft", "known_error": "In our tests on 74 crystals, 83 quadrupole couplings of various elements lay typically 10% from the measured ones, and within 25% four times in five, though small ones can be far off."}, "notes": ["The gradients are for atoms at rest. Vzz is the tensor's principal value of largest size. A coupling is the size of eQVzz/h, for the isotope's tabulated quadrupole moment Q (Stone, IAEA, INDC(NDS)-0833, 2021). A site's number counts its element's sites in the structure's order.", "Spin–orbit coupling is left out, which can move the gradients at and beside Tl and At. In our tests it moved some heavy elements' by next to nothing, and Bi's in Bi₂Se₃ by over half.", "We haven't compared a gradient at Tl and At with measurement, so the known error doesn't cover it.", "The remaining notes are on the crystal's structure and ground state.", "Nearly all the compounds of At from which the hull is built are copies of like elements' compounds, so a missing competing phase is likelier than usual.", "Spin–orbit coupling, left out unless a result names it, is strong in At. In our r²SCAN tests it raised four astatides' formation energies by 0.2 eV per At atom, lowered KAtF₄'s by as much, and narrowed the astatides' gaps by up to 0.9 eV.", "The gap in r²SCAN is typically 20 to 30% too narrow, by our tests."], "values": {"sites": {"Tl": {"Vzz_1e21_V_per_m2": -6.64, "asymmetry": 0.29}, "S": {"Vzz_1e21_V_per_m2": -5.29, "asymmetry": 0.43, "isotope": "33S", "quadrupole_coupling_size_MHz": 8.87, "highest_NQR_line_MHz": 4.57}, "At": {"Vzz_1e21_V_per_m2": -490, "asymmetry": 0.07}, "O1": {"Vzz_1e21_V_per_m2": 12.2, "asymmetry": 0.01, "Vzz_axis": "towards a neighbouring S", "isotope": "17O", "quadrupole_coupling_size_MHz": 7.53, "highest_NQR_line_MHz": 2.26}, "O2": {"Vzz_1e21_V_per_m2": 12.4, "asymmetry": 0.01, "Vzz_axis": "towards a neighbouring S", "isotope": "17O", "quadrupole_coupling_size_MHz": 7.7, "highest_NQR_line_MHz": 2.31}, "O3": {"Vzz_1e21_V_per_m2": 14.6, "asymmetry": 0.53, "Vzz_axis": "at 16° to its shortest bond (to S)", "isotope": "17O", "quadrupole_coupling_size_MHz": 9.04, "highest_NQR_line_MHz": 2.59}}}, "structure": {"cell": {"a": 10.304, "b": 5.31, "c": 8.848, "beta": 118.84}, "sites": [["Tl", "2a", 0, 0, 0], ["S", "4i", 0.408, 0, 0.2363], ["At", "2c", 0, 0, 0.5], ["O", "4i", 0.2937, 0, 0.2862], ["O", "4i", 0.3624, 0, 0.0543], ["O", "8j", 0.012, 0.2737, 0.3182]], "relaxed_in": "r²SCAN", "starting_structure": "a guess, made by putting other elements into another crystal's structure, with its cell estimated from like compounds, by learned potentials and a fit to DFT's volumes"}, "ground_state": {"method": "r²SCAN", "program": "dft", "energy_above_hull_meV_per_atom": 0, "magnetic_order": "none"}, "notes_on_the_results": {"notes": ["By Löwdin's projections, O1's p orbital along the axis of Vzz holds 1.45 electrons, and the two across it 1.76 each on average; O2's p orbital along the axis of Vzz holds 1.45 electrons, and the two across it 1.74 each on average; O3's p orbital along the axis of Vzz holds 1.41 electrons, and the two across it 1.78 each on average. These counts move charge from anions to cations, so they compare only between sites with like neighbours, and to about 0.03 electron. In our tests such counts followed large changes of a gradient, but not always those of about 10%."]}, "run_times": {"this_property": ["r²SCAN single point with electric field gradients (12 atoms, 192 k-points): 38 s on 4 vCPUs (Intel Xeon).", "r²SCAN single point (12 atoms, 192 k-points): 44 s on 4 vCPUs (Intel Xeon).", "Together these used 5.5 vCPU-minutes."]}}